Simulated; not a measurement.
{"defect": "interstitial H", "place": "1.1 Å into the Si₀.₂₅Ge₀.₇₅ from interface 1, relaxed Si₀.₂₅Ge₀.₇₅(001) under SiO₂", "stack": "SiO₂ on relaxed Si₀.₂₅Ge₀.₇₅(001)", "series": ["interstitial H in a stack of SiO₂ on relaxed Si₀.₂₅Ge₀.₇₅(001), by its depth at interface 1, relaxed Si₀.₂₅Ge₀.₇₅(001) under SiO₂"], "model": "The clean cell has 212 atoms and is 11.2 × 11.2 Å in the plane. It repeats 18 Å of Si₀.₂₅Ge₀.₇₅ and 12 Å of amorphous SiO₂, with no vacuum. In the plane the Si₀.₂₅Ge₀.₇₅ has r²SCAN's lattice constant (a = 5.611 Å). The alloy is ordered, but its atoms that bond to the film's anions are all Si, and those that bear H are Ge. Its band edges are those of a 16-atom cell of another order, which in r²SCAN lay within 0.06 eV (about 10% of the gap) of the mean of six random 64-atom ones. The film is one small, fully bonded network of about 2.2 g/cm³, which stands in for the glass. The channel's atoms with one, two and three bonds to O number 5, 2 and 1 at interface 1, and 4, 3 and 2 at interface 2. The cell has the bonds of a model of SiO₂ on relaxed Si₀.₅Ge₀.₅(001). That is one of 48 networks that were annealed by switching bonds under a model of springs, with four H atoms on chosen sorts of site. The learned potential PET-MAD relaxed the lowest, and r²SCAN chose among eight for a low energy, a clean gap, a small field in the channel and a usual density. The cell was aged until 47 anneals and pushes with PET-MAD proposed nothing that r²SCAN put 0.01 eV lower. r²SCAN then relaxed its atoms and its period. A real interface has many local structures, and this is only one. The alloy's order has two planes of pure Ge and two of half Ge in turn, which a trend with depth will follow.", "method": "Plane-wave PAW DFT in our DFT code, with waves that fade out about a cutoff of 510 eV and end at 561, the one k-point (¼, ¼, ¼) and 0.01 eV of Gaussian smearing. The meta-GGA r²SCAN and the screened hybrid HSE06 each relaxed all the atoms, at a fixed lattice. The learned potential PET-MAD, which knows no charge, relaxed 64 starts near this site and proposed 16 forms. Rough neutral single points, and then the relaxed states' orbitals, suggested which charges could be stable with the Fermi level between about -1.6 and 2.5 eV on HSE06's scale below. No charge past ±4 was tried, nor past ±2 in a cell that differs from the clean one only by an O atom or an added H. r²SCAN relaxed the likeliest forms, and some that were built by rule, with the charge +1, 0 or −1. In each charge that it held, it also relaxed any new form among the lowest two that another learned potential found from those forms and 32 or more distortions. That search had two rounds, whose starts and forms are counted together, repeats included. The second had more and other distortions, and handed up to twice as many forms to r²SCAN. HSE06 relaxed the lowest of them and further starts, with the charge +1, 0 or −1. Each charge's lowest state was then solved again, in every functional, with a free spin and a search for lower electronic states. A charge counts only if it stays at the defect. Its periodic images are removed by this study's own solution of Komsa and Pasquarello's model, with a Gaussian charge and a fitted dipole between layers of calculated permittivity, lined up at the far atoms. As a check, HSE06 relaxed each state again in a cell of twice the area, without that search. A layer's band edges are calculated apart, in the same functional on a k-mesh, and lined up by the potential at its inner atoms. They are the bulk material's, and lack a thin layer's confinement, though a monolayer's are those of the lone sheet. A crystal's have r²SCAN's shift from spin–orbit coupling, which nothing else has, and a glass's lie in the tails of its bands. No energy has vibrations or temperature.", "known_errors": "Against 10 measured levels of dangling bonds at Si and SiC under SiO₂, HSE06 was 0.58 eV off on average (28% of the gap). That failed our check, as it did no better between like cases than predicting no change. On Si its +1/0 levels were on average 0.31 eV too low (28%), and its 0/−1 levels 0.13 eV too high (12%). On SiC those of a C adatom over a second-layer C, which may not be the measured centre, were 2.01 eV too high (62%). Against 46 measured levels of main-group defects in bulk crystals, placed in the middle of such stacks' channels, HSE06 gave a value for 43, and was 0.13 eV off on average (7% of the gap). That missed our marks, but beat predicting no change between like cases. Against 24 measured levels of transition metals placed likewise, HSE06 was 0.18 eV off on average (13% of the gap). That passed our check. Against 9 measured levels in insulators, which are less surely assigned, HSE06 gave a value for 7, and was 0.54 eV off on average (8% of the insulator's calculated gap), mostly too low. That missed our marks, but beat predicting no change between like cases. Against 36 measured valence offsets at insulators, HSE06 was 0.73 eV off on average (36% of their size), mostly too low. That missed our marks, but beat predicting no change between like cases. HSE06's isotropic hyperfine couplings were a median of 22% from 9 measured ones. That missed our marks, but beat predicting no change between like cases. This stack's HSE06 barrier for electrons from Si₀.₂₅Ge₀.₇₅ into amorphous SiO₂, as a mean over its interfaces, is 0.81 eV (26%) under one laboratory's measurement. A 4×4 k-mesh moved r²SCAN's formation energies of seven defects by up to 0.03 eV (about 1%) in a stack on Si that is 12 Å wide, and a Si vacancy's by 0.18 eV (about 5%) in one of 11 Å. The search for forms had one round unless the method says two, and it can miss a lower one, above all in a glass. After one round, a harder search put some charge over 0.1 eV lower in r²SCAN in 18 of 70 random defects, by 0.55 eV on average (19% of those formation energies) and up to 1.3. After two, a third round did so in 8 of 50 others, by 0.47 eV on average (23% of those formation energies) and up to 1.0. A state with fewer than two unpaired electrons had our DFT code's light search for lower electronic states, and its standard one lowered none of 180 such states. In 139 defects, VASP's r²SCAN levels on the same structures differed by 0.02 eV on average (0.8% of the first layer's HSE06 gap).", "conventions": "Edges, levels and orbitals count from each functional's own valence edge of Si₀.₂₅Ge₀.₇₅, where that layer comes nearest to the defect. A formation energy has the Fermi level there, and exchanges atoms with H₂ molecules. Atoms keep their numbers in the clean stack. The near atoms' places count from the defect's centre, with z across the layers. Each is at its periodic image nearest that, so a bond may cross the cell's edge. An IAO charge is an atom's charge in our DFT code's intrinsic atomic orbitals. A distortion includes any shift of whole layers against each other, which so small a cell can exaggerate.", "band_edges_eV": {"HSE06": {"Si₀.₂₅Ge₀.₇₅": {"valence": 0.0, "conduction": 0.83}, "amorphous SiO₂": {"valence": -4.36, "conduction": 3.12}}, "HISS": {"Si₀.₂₅Ge₀.₇₅": {"valence": 0.0, "conduction": 1.11}, "amorphous SiO₂": {"valence": -4.92, "conduction": 3.62}}, "TASK": {"Si₀.₂₅Ge₀.₇₅": {"valence": 0.0, "conduction": 0.82}, "amorphous SiO₂": {"valence": -4.1, "conduction": 4.4}}, "r²SCAN": {"Si₀.₂₅Ge₀.₇₅": {"valence": 0.0, "conduction": 0.48}, "amorphous SiO₂": {"valence": -3.72, "conduction": 2.64}}, "G₀W₀ from HSE06, in the bulk crystal, on HSE06's scale, with no like correction to the defect's levels": {"known_error": "G₀W₀'s edges aren't shown to be better than the hybrids'. It has no vertex terms or vibrations, its gap of Si is 1.41 eV, or 26% over the 1.12 measured at room temperature, and a start from r²SCAN made seven crystals' gaps 6 to 15% narrower.", "Si₀.₂₅Ge₀.₇₅": {"valence": -0.53, "conduction": 0.48}}}, "lowest held charges as the Fermi level rises through the gap of Si₀.₂₅Ge₀.₇₅": {"HSE06": ["+1", "−1"], "HISS": ["+1", "0", "−1"], "TASK": ["0", "−1"], "r²SCAN": ["+1", "0", "−1"]}, "charge_transition_levels": [{"charges": "+1/0", "eV": {"HSE06": 0.24, "HISS": 0.34, "TASK": -0.03, "r²SCAN": 0.01}, "against Si₀.₂₅Ge₀.₇₅": {"in the gap": ["HSE06", "HISS", "r²SCAN"], "under the valence edge": ["TASK"]}, "in_HSE06": {"both_charges_can_be_the_lowest": false, "mass_weighted_distortion_angstrom_root_u": 5.4, "note": "The two charges differ in their bonds, so the distortion and any relaxation energy include that rebonding, which may have a barrier.", "from the edges of Si₀.₂₅Ge₀.₇₅, eV": {"over_valence": 0.24, "under_conduction": 0.6}, "from the edges of amorphous SiO₂, eV": {"over_valence": 4.59, "under_conduction": 2.88}, "at the fixed atoms of charge +1": {"vertical_level_eV": 0.71, "relaxation_energy_eV": 0.47}, "at the fixed atoms of charge 0": {"vertical_level_eV": -0.26, "relaxation_energy_eV": 0.5}, "eV in a cell of twice the area": 0.19}}, {"charges": "+1/−1", "eV": {"HSE06": 0.23, "HISS": 0.43, "TASK": 0.01, "r²SCAN": 0.02}, "against Si₀.₂₅Ge₀.₇₅": {"in the gap": ["HSE06", "HISS", "TASK", "r²SCAN"]}, "in_HSE06": {"both_charges_can_be_the_lowest": true, "note": "The two charges differ in their bonds, so the distortion and any relaxation energy include that rebonding, which may have a barrier.", "from the edges of Si₀.₂₅Ge₀.₇₅, eV": {"over_valence": 0.23, "under_conduction": 0.6}, "from the edges of amorphous SiO₂, eV": {"over_valence": 4.59, "under_conduction": 2.88}, "eV in a cell of twice the area": 0.27}}, {"charges": "0/−1", "eV": {"HSE06": 0.23, "HISS": 0.51, "TASK": 0.04, "r²SCAN": 0.03}, "against Si₀.₂₅Ge₀.₇₅": {"in the gap": ["HSE06", "HISS", "TASK", "r²SCAN"]}, "in_HSE06": {"both_charges_can_be_the_lowest": false, "note": "The two charges differ in their bonds, so the distortion and any relaxation energy include that rebonding, which may have a barrier.", "from the edges of Si₀.₂₅Ge₀.₇₅, eV": {"over_valence": 0.23, "under_conduction": 0.6}, "from the edges of amorphous SiO₂, eV": {"over_valence": 4.58, "under_conduction": 2.89}, "at the fixed atoms of charge 0": {"vertical_level_eV": 0.8, "relaxation_energy_eV": 0.57}, "at the fixed atoms of charge −1": {"vertical_level_eV": -0.25, "relaxation_energy_eV": 0.48}, "eV in a cell of twice the area": 0.35}}], "U = E(q+1) + E(q−1) − 2E(q), in eV, by q": {"0": {"HSE06": -0.01, "HISS": 0.17, "TASK": 0.07, "r²SCAN": 0.02}}, "charge_states": [{"charge": "+1", "formation_energy_eV": {"HSE06": 0.77, "HISS": 0.61, "r²SCAN": 0.9}, "in_HSE06": {"net_spin_moment_mu_B": 0, "atoms": [{"atom": "H213", "bonds_angstrom": {"Si103": 1.592, "Ge95": 1.794}, "bond_angles_degrees": [148.3], "iao_charge": -0.15}, {"atom": "Ge95", "bonds_angstrom": {"H213": 1.794, "Si98": 2.393, "Ge84": 2.418, "Ge85": 2.467}, "bond_angles_degrees": [90.3, 104.9, 111.1, 113.8, 115.3, 119.0], "iao_charge": 0.15, "iao_charge_in_the_clean_stack": -0.13}, {"atom": "Si103", "bonds_angstrom": {"H213": 1.592, "O143": 1.602, "O201": 1.616, "Si96": 2.334}, "bond_angles_degrees": [98.1, 105.9, 107.2, 110.9, 111.3, 121.4], "iao_charge": 1.25, "iao_charge_in_the_clean_stack": 1.08}], "new_bonds_angstrom": {"Ge95–H213": 1.79, "Si103–H213": 1.59}, "broken_bonds_angstrom": {"Ge95–Si103": 3.26}, "largest_move_of_a_host_atom_angstrom": {"within 5 Å": 0.48, "beyond": 0.21}, "localised_orbitals": [{"eV": 0.67, "spin": "both", "filling": 0.0, "share_on_the_near_atoms": 0.59, "largest_shares": {"Ge95": 0.22, "H213": 0.11, "Si103": 0.07, "Si98": 0.04}}], "included_correction_for_periodic_images_eV": 0.03, "near_atoms_angstrom": {"H213": [0.36, -0.59, -0.4], "Si103": [1.62, 0.07, 0.31], "O201": [1.03, 1.19, 1.32], "Ge95": [-0.3, -1.92, -1.4], "O143": [2.13, -1.22, 1.12], "Ge84": [-1.58, -0.34, -2.7], "H107": [-1.65, 2.42, 1.27], "Ge100": [-1.86, 2.8, -0.19], "Si96": [2.93, 1.04, -1.36], "Si92": [-2.99, 1.04, -1.31], "Si123": [1.09, 1.75, 2.84], "O189": [-2.36, -2.47, 1.21], "Si98": [-1.44, -3.35, 0.15], "Ge87": [1.44, 2.39, -2.67], "Ge93": [0.12, 3.82, -1.23], "O156": [-0.38, 2.23, 3.32], "Si105": [3.25, -2.04, 1.98], "Ge85": [1.42, -3.18, -2.65]}}, "change of HSE06's formation energy in a cell of twice the area, eV": -0.02, "higher_forms_without_the_electronic_search": {"r²SCAN": [{"eV_higher": 0.27, "net_spin_moment_mu_B": 0, "new_bonds_angstrom": {"Si96–H213": 1.62, "Si103–H213": 1.62}, "broken_bonds_angstrom": {"Si96–Si103": 3.2}}, {"eV_higher": 0.4, "net_spin_moment_mu_B": 0, "new_bonds_angstrom": {"Ge79–H213": 1.67, "Ge84–H213": 1.67}, "broken_bonds_angstrom": {"Ge79–Ge84": 3.32}}, {"eV_higher": 0.57, "net_spin_moment_mu_B": 0, "new_bonds_angstrom": {"Ge84–H213": 1.66, "Ge95–H213": 1.61}, "broken_bonds_angstrom": {"Ge84–Ge95": 3.24}}]}}, {"charge": "0", "formation_energy_eV": {"HSE06": 1.0, "HISS": 0.95, "r²SCAN": 0.92}, "in_HSE06": {"net_spin_moment_mu_B": 1, "atoms": [{"atom": "H213", "bonds_angstrom": {"Si103": 1.485}, "iao_charge": -0.15}, {"atom": "Ge95", "bonds_angstrom": {"Si98": 2.375, "Ge85": 2.424, "Ge84": 2.426}, "bond_angles_degrees": [110.8, 112.5, 113.7], "iao_charge": -0.08, "iao_charge_in_the_clean_stack": -0.13}, {"atom": "Si103", "bonds_angstrom": {"H213": 1.485, "O143": 1.626, "O201": 1.633, "Si96": 2.351}, "bond_angles_degrees": [101.8, 105.1, 109.1, 109.6, 114.6, 115.7], "iao_charge": 1.15, "iao_charge_in_the_clean_stack": 1.08}], "new_bonds_angstrom": {"Si103–H213": 1.48}, "broken_bonds_angstrom": {"Ge95–Si103": 3.22}, "largest_move_of_a_host_atom_angstrom": {"within 5 Å": 0.68, "beyond": 0.24}, "hirshfeld_spins": {"Ge95": 0.45, "Si103": 0.07}, "hyperfine_couplings_MHz": [{"atom": "Ge95", "isotope": "Ge-73", "isotropic": -123.6, "principal_values": [-174.0, -98.7, -98.2]}, {"atom": "H213", "isotope": "H-1", "isotropic": 57.3, "principal_values": [50.2, 53.0, 68.8]}, {"atom": "Si103", "isotope": "Si-29", "isotropic": -50.3, "principal_values": [-57.5, -47.2, -46.2]}, {"atom": "Ge77", "isotope": "Ge-73", "isotropic": -17.8, "principal_values": [-22.7, -15.7, -15.1]}], "localised_orbitals": [{"eV": 0.85, "spin": "down", "filling": 0.0, "share_on_the_near_atoms": 0.55, "largest_shares": {"Ge95": 0.3, "H213": 0.07, "Ge85": 0.05, "Si98": 0.05}}], "included_correction_for_periodic_images_eV": 0.0, "near_atoms_angstrom": {"H213": [0.0, 0.0, 0.0], "Si103": [1.41, 0.24, 0.4], "Ge95": [-0.14, -1.96, -1.36], "O201": [1.26, 1.5, 1.42], "O143": [1.95, -1.06, 1.22], "Ge84": [-1.52, -0.42, -2.63], "H107": [-1.65, 2.4, 1.27], "Si96": [2.84, 0.99, -1.3], "Ge100": [-1.88, 2.78, -0.19], "Si92": [-2.98, 1.0, -1.31], "O189": [-2.36, -2.47, 1.12], "Si98": [-1.43, -3.36, 0.06], "Si123": [1.2, 1.94, 2.96], "Ge87": [1.43, 2.36, -2.67], "Ge93": [0.11, 3.8, -1.23], "Si105": [3.13, -1.94, 1.91], "O156": [-0.31, 2.37, 3.42], "Ge85": [1.37, -3.27, -2.73]}}, "change of HSE06's formation energy in a cell of twice the area, eV": -0.07, "higher_forms_without_the_electronic_search": {"r²SCAN": [{"eV_higher": 0.42, "net_spin_moment_mu_B": 1, "new_bonds_angstrom": {"Ge85–H213": 1.69, "Ge95–H213": 1.78}, "broken_bonds_angstrom": {"Ge85–Ge95": 3.47}}, {"eV_higher": 0.78, "net_spin_moment_mu_B": 1, "new_bonds_angstrom": {"Si103–H213": 1.53}, "broken_bonds_angstrom": {"Si96–Si103": 3.38}}, {"eV_higher": 0.82, "net_spin_moment_mu_B": 1, "new_bonds_angstrom": {"Si96–H213": 1.58}}, {"eV_higher": 0.87, "net_spin_moment_mu_B": 1, "new_bonds_angstrom": {"Ge88–H213": 1.74, "Si96–H213": 1.61}, "broken_bonds_angstrom": {"Ge88–Si96": 3.3}}, {"eV_higher": 1.05, "net_spin_moment_mu_B": 1, "new_bonds_angstrom": {"Ge84–H213": 1.68}}]}}, {"charge": "−1", "formation_energy_eV": {"HSE06": 1.23, "HISS": 1.46, "r²SCAN": 0.95}, "in_HSE06": {"net_spin_moment_mu_B": 0, "atoms": [{"atom": "H213", "bonds_angstrom": {"Si103": 1.492}, "iao_charge": -0.15}], "new_bonds_angstrom": {"Si103–H213": 1.49}, "largest_move_of_a_host_atom_angstrom": {"within 5 Å": 0.78, "beyond": 0.65}, "included_correction_for_periodic_images_eV": 0.03, "near_atoms_angstrom": {"H213": [-0.24, 0.28, 0.35], "Si103": [1.25, 0.17, 0.42], "Ge95": [0.15, -1.75, -1.18], "O201": [1.4, 1.51, 1.42], "O143": [1.88, -1.01, 1.37], "Ge84": [-1.45, -0.48, -2.55], "Si96": [2.76, 0.95, -1.25], "H107": [-1.67, 2.42, 1.26], "Ge100": [-1.88, 2.78, -0.21], "Si92": [-2.97, 0.98, -1.33], "O189": [-2.29, -2.45, 1.04], "Si98": [-1.34, -3.3, -0.05], "Si123": [1.26, 1.97, 2.93], "Ge87": [1.42, 2.35, -2.67], "Ge93": [0.11, 3.8, -1.23], "Si105": [3.09, -1.93, 1.91], "O156": [-0.26, 2.39, 3.39]}}, "change of HSE06's formation energy in a cell of twice the area, eV": 0.05, "higher_forms_without_the_electronic_search": {"r²SCAN": [{"eV_higher": 0.91, "net_spin_moment_mu_B": 0, "new_bonds_angstrom": {"Ge85–H213": 1.55}, "broken_bonds_angstrom": {"Ge85–Ge95": 4.23}}, {"eV_higher": 0.95, "net_spin_moment_mu_B": 0, "new_bonds_angstrom": {"Si96–H213": 1.6}}, {"eV_higher": 1.24, "net_spin_moment_mu_B": 0, "new_bonds_angstrom": {"Ge95–H213": 1.55}, "broken_bonds_angstrom": {"Ge85–Ge95": 3.24}}, {"eV_higher": 1.77, "net_spin_moment_mu_B": 0, "new_bonds_angstrom": {"Ge88–H213": 1.57}, "broken_bonds_angstrom": {"Ge88–Si96": 3.63}}]}}], "agreement_of_the_functionals": {"formation_energies_of_one_sign": "3 of 3"}, "run_times": ["r²SCAN relaxation in our DFT code (212 atoms): 55 s on 16 vCPUs (AMD EPYC).", "search of the defect's forms with the learned potential PET-MAD, 2 runs (213 atoms): 416 to 425 s each on 16 vCPUs (AMD EPYC).", "r²SCAN single point with a search for lower states in our DFT code (212 atoms): 140 s on 16 vCPUs (AMD EPYC).", "r²SCAN rough single points on the proposed forms in our DFT code, 2 runs (213 atoms): 143 to 168 s each on 16 vCPUs (AMD EPYC 9755).", "r²SCAN relaxation in our DFT code, 26 runs (212 to 213 atoms): 11 to 32 s each on one H100.", "relaxations with a learned potential, and not DFT, 6 runs (213 atoms): 6 to 11 s each on one shared H100.", "r²SCAN single point with a search for lower states in our DFT code, 3 runs (213 atoms): 11 to 20 s each on one H100.", "HSE06 relaxation in our DFT code (212 atoms): 328 s on 16 vCPUs (AMD EPYC).", "HSE06 single point with a search for lower states in our DFT code (212 atoms): 38 s on one H200.", "HSE06 relaxation in our DFT code, 7 runs (213 to 425 atoms): 16 to 82 s each on one H100.", "HSE06 single point with a search for lower states in our DFT code, 7 runs (213 atoms): 38 to 45 s each on one H100.", "HISS single point with a search for lower states in our DFT code, 4 runs (212 to 213 atoms): 52 to 64 s each on one H100.", "TASK single point with a search for lower states in our DFT code, 3 runs (213 atoms): 14 s each on one H100.", "TASK single point with a search for lower states in our DFT code (212 atoms): 139 s on 16 vCPUs (AMD EPYC).", "HSE06 relaxation in our DFT code (424 atoms): 44 s on one H200."]}